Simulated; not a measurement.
{"formula": "CeFe4P12", "space_group": "Im-3", "property": "the elastic constants, and the bulk, shear and Young's moduli", "method": {"name": "small strains, starting from the crystal as relaxed in r²SCAN", "program": "VASP 6.6.1", "run_in": "r²SCAN", "as_run": ["VASP strained the relaxed crystal, in r²SCAN."], "in_general": "The cell is strained slightly along each independent direction, its atoms are relaxed, and the elastic constants are read from the stresses, in the ground state's own method and magnetic order. The moduli are Hill's means for a dense polycrystal at 0 K. They say how a perfect crystal gives at first, and nothing of when it yields or breaks. Our DFT code, VASP or ABINIT gives the forces and stresses, and our own scripts fit the constants to them. Outside our DFT code they also relax the atoms, and they correct VASP's stress for its cutoff."}, "notes": ["VASP strained the relaxed crystal, in r²SCAN."], "structure": {"cell": {"a": 7.757}, "sites": [["Ce", "2a", 0, 0, 0], ["Fe", "8c", 0.25, 0.25, 0.25], ["P", "24g", 0, 0.151, 0.3514]], "relaxed_in": "r²SCAN", "starting_structure": "a calculated one from the Materials Project"}, "values": {"bulk_modulus_in_GPa": 172, "shear_modulus_in_GPa": 146, "Young's_modulus_in_GPa": 342}, "notes_on_the_results": {"notes": ["Elastic constants in GPa (atoms relaxed under strains of about 1%): C₁₁ = 379, C₁₂ = 68.0, C₄₄ = 140.", "A polycrystal, by Hill's mean: bulk modulus 172 GPa, shear modulus 146 GPa, Young's modulus 342 GPa, Poisson's ratio 0.17."]}, "run_times": {"this_calculation": ["The learned potential PET-OMat, finite-difference Hessian to precondition DFT's relaxation, 2 runs (17 atoms): 8 s each on 4 vCPUs (Intel Xeon).", "VASP, r²SCAN relaxation in a fixed cell for the elastic constants, 2 runs (17 atoms, 6×6×6 k-mesh, 3 steps): 43 to 50 min each on 16 vCPUs.", "Together these used 25 vCPU-hours."]}}